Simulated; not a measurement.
{"formula": "Fr2UF8", "space_group": "I4/mmm", "property": "Bader charges", "method": {"name": "r²SCAN+U (U = 1 eV on uranium), with Bader's analysis of the density", "program": "our DFT code", "known_error": "In our tests on over 100 crystals, our DFT code's and VASP's mean charges of an element differed by 0.01 e in the median, and by about 0.3 e at most, in perchlorates, where our DFT code's match a calculation with all the electrons."}, "notes": ["A Bader charge is not an oxidation state: in a salt it's usually smaller, and in an alloy it also counts how the atoms share the space.", "Our own script averages the atoms' charges, and gives any maximum of the density on a bond between two like atoms of a non-metal or metalloid to those atoms.", "The values leave out spin–orbit coupling.", "The remaining notes are on the crystal's structure and ground state.", "Nearly all the compounds of Fr from which the hull is built are copies of like elements' compounds, so a missing competing phase is likelier than usual.", "In our tests on UO₂, CeO₂ and CeF₃, the gap in r²SCAN+U was about 1 to 3 eV too narrow (against the measured gaps in Chen and Kaltsoyannis, J. Phys. Chem. C 126, 11426, 2022; Lukens et al., Chemical Science, 2023; and Itoh et al., Journal of Luminescence, 2009).", "With spin–orbit coupling a gap in r²SCAN+U is usually too narrow, so it needn't be nearer the real one than the gap without."], "values": {"mean_charges_e": {"Fr": 0.97, "U": 3.37, "F": -0.66}, "mean_basin_volumes_Å3": {"Fr": 40.7, "U": 13.4, "F": 15.8}}, "structure": {"cell": {"a": 7.209, "c": 11.381}, "sites": [["Fr", "4d", 0, 0.5, 0.25], ["U", "2a", 0, 0, 0], ["F", "16m", 0.1702, 0.1702, 0.1078]], "relaxed_in": "r²SCAN+U (U = 1 eV on uranium)", "starting_structure": "a guess, made by putting other elements into another crystal's structure, with its cell estimated from like compounds, by learned potentials and a fit to DFT's volumes"}, "ground_state": {"method": "r²SCAN+U", "program": "our DFT code", "energy_above_hull_meV_per_atom": 0, "magnetic_order": "none"}, "notes_on_the_results": {"notes": ["The basins leave out 25% of the cell, where the density is under 0.001 electrons per bohr³."]}, "run_times": {"this_property": ["Our DFT code, r²SCAN+U single point with Bader charges (11 atoms, 5×5×5 k-mesh): 31 s on 4 vCPUs (Intel Xeon)."]}}